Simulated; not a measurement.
{"formula": "Ag3AsS3", "space_group": "R3c", "property": "Seebeck coefficient against doping and temperature", "of": {"carriers": "holes"}, "method": {"name": "Boltzmann equation at a constant relaxation time, on r²SCAN's bands with spin–orbit coupling", "program": "The DFT code and BoltzTraP2 26.3.1"}, "notes": ["BoltzTraP2 interpolated the bands from 130 k-points that symmetry leaves distinct, and misses further points near the edges by about 4 meV.", "Each mass is that of one parabolic band with as many holes and the same conductivity or Seebeck coefficient.", "The values without an axis are for grains of all orientations side by side.", "While one sign of carrier conducts, the coefficient depends on how the relaxation time changes with energy, and not on its length. The second set of values has scattering in proportion to the density of states, which in doped crystals missed measurements by more, nearly always falling short, and sometimes had the wrong sign.", "The highest power factor is sought among the dopings of 10¹⁷ to 10²¹ per cm³ that give the coefficient the carriers' own sign, and leave the Fermi level within 0.5 eV of the gap.", "Doping only moves the Fermi level in the static crystal's bands, which is crude at 10²¹ per cm³. Phonon drag and polarons are left out, and whether the crystal can be so doped or so heated isn't calculated.", "The remaining notes are on the crystal's structure and ground state.", "r²SCAN puts Cu's and Ag's filled d levels too high, so such a compound's gap is typically 0.6 to 1.1 eV too narrow, and can close."], "caution": "Some of these results are doubtful; see the notes after them.", "structure": {"cell": {"a": 10.733, "c": 9.138}, "sites": [["Ag", "18b", 0.0374, 0.4135, 0], ["As", "6a", 0, 0, 0.1167], ["S", "18b", 0.2155, 0.0996, 0.9971]], "relaxed_in": "r²SCAN", "starting_structure": "a measured one from the Crystallography Open Database"}, "values": {"net_doping_per_cm3": [1e+18, 1e+19, 1e+20, 1e+21], "seebeck_coefficient_microvolt_per_K": {"300 K": [427, 234, 80, null], "600 K": [518, 321, 143, 36], "900 K": [572, 376, 190, 52]}, "seebeck_coefficient_with_scattering_by_density_of_states_microvolt_per_K": {"300 K": [375, 188, 49, null], "600 K": [465, 270, 98, 7], "900 K": [517, 320, 138, 10]}, "seebeck_coefficient_by_axis_microvolt_per_K": {"a": {"300 K": [427, 235, 80, null], "600 K": [518, 322, 144, 36], "900 K": [573, 377, 190, 52]}, "c": {"300 K": [424, 232, 79, null], "600 K": [515, 319, 141, 34], "900 K": [568, 373, 187, 51]}}, "conductivity_over_relaxation_time_1e18_per_ohm_m_s": {"300 K": [0.049, 0.49, 4.7, null], "600 K": [0.047, 0.47, 4.5, 35], "900 K": [0.045, 0.44, 4.3, 33]}, "conductivity_over_relaxation_time_by_axis_1e18_per_ohm_m_s": {"a": {"300 K": [0.061, 0.61, 5.8, null], "600 K": [0.058, 0.58, 5.6, 44], "900 K": [0.056, 0.55, 5.3, 41]}, "c": {"300 K": [0.026, 0.26, 2.4, null], "600 K": [0.025, 0.24, 2.3, 17], "900 K": [0.023, 0.23, 2.2, 16]}}, "undoped_seebeck_coefficient_microvolt_per_K": {"900 K": 5}, "undoped_seebeck_coefficient_with_scattering_by_density_of_states_microvolt_per_K": {"900 K": 537}, "undoped_seebeck_coefficient_by_axis_microvolt_per_K": {"a": {"900 K": 109}, "c": {"900 K": -317}}, "undoped_conductivity_over_relaxation_time_1e18_per_ohm_m_s": {"900 K": 0.0021}, "undoped_conductivity_over_relaxation_time_by_axis_1e18_per_ohm_m_s": {"a": {"900 K": 0.0023}, "c": {"900 K": 0.0015}}, "undoped_carriers_of_each_sign_per_cm3": {"900 K": 2.5e+16}, "fermi_level_below_the_valence_band_top_eV": {"300 K": [-0.06, 0.0, 0.12, null], "600 K": [-0.18, -0.06, 0.1, 0.5], "900 K": [-0.32, -0.14, 0.07, 0.48]}, "conductivity_mass_in_electron_masses": {"300 K": [0.57, 0.57, 0.6, null], "600 K": [0.6, 0.6, 0.63, 0.8], "900 K": [0.63, 0.63, 0.66, 0.86]}, "seebeck_mass_in_electron_masses": {"300 K": [0.59, 0.6, 0.6, null], "600 K": [0.6, 0.6, 0.62, 0.6], "900 K": [0.62, 0.62, 0.63, 0.58]}, "highest_power_factor_over_relaxation_time_1e10_W_per_m_K2_s": {"300 K": 3.4, "600 K": 9.2, "900 K": 17}, "doping_at_that_power_factor_per_cm3": {"300 K": 4e+19, "600 K": 1e+20, "900 K": 2e+20}, "seebeck_coefficient_at_that_power_factor_microvolt_per_K": {"300 K": 137, "600 K": 131, "900 K": 134}, "gap_of_these_bands_eV": 1.33}, "ground_state": {"method": "r²SCAN", "program": "dft", "energy_above_hull_meV_per_atom": 0, "magnetic_order": "none"}, "notes_on_the_results": {"notes": ["The bands have a gap of 1.33 eV, against a gap of 1.34 eV without spin–orbit coupling.", "Within 0.3 eV of their top, the valence bands have maxima at Γ (one valley).", "The undoped values hang on the gap, and the coefficient above all on the assumption that electrons and holes have the same relaxation time. At 900 K they hold only for a perfect crystal, since a real one's defects can outnumber so few carriers. At 300 and 600 K the gap is too wide for the sums to give them.", "A null Seebeck coefficient at one doping is where the Fermi level would lie over 0.5 eV beyond the gap, which wasn't calculated."], "on_the_method": {"known_error": "In our only tests with gaps over 1 eV in r²SCAN, on three oxides and TiCoSb, whose gaps reach 2.2 eV, it fell short of all 14 measured coefficients, typically by a third."}}, "run_times": {"this_property": ["r²SCAN+SOC single point with band energies, 3 runs (14 atoms, 54 k-points): from 34 s (bands at 24 k-points) to 89 s (bands at 101 k-points) on 16 vCPUs (AMD EPYC), summing to 2.8 min.", "BoltzTraP2, band interpolation and Boltzmann transport (14 atoms, 20 bands, 130 irreducible k-points): 4 s on 4 vCPUs (AMD EPYC).", "BoltzTraP2, band interpolation and search for valleys (14 atoms, 20 bands, 130 irreducible k-points): 2 s on 4 vCPUs (AMD EPYC).", "Together these used 45 vCPU-minutes."]}}